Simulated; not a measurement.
{"formula": "Nb2O5", "space_group": "C2/c", "property": "a dopant's or impurity's charge states, levels and formation energy", "of": {"defect": "interstitial Cu"}, "series": ["Guests between the atoms in Nb2O5 (C2/c)", "Cu between the atoms in different crystals"], "results": {"r²SCAN": {"method": {"name": "r²SCAN supercell at one k-point, searched from several starting structures in PBEsol, corrected for its size, and set against HSE06's band edges, with the energies of the states that are stable or nearly so from a larger supercell of 168 atoms", "program": "VASP 6.6.1 for the supercells and the alignment of the band edges, and our DFT code for the host's permittivities, gap in HSE06 and competing phases, with our own scripts for the search, the relaxations and the size correction", "known_error": "As it's run here, against 10 measured levels of interstitials (all in Si or Ge), this method was 0.08 eV off on average, or 7% of the gap (18% at worst), where guessing mid-gap is 27% off. Any that it didn't find in the gap (2) count as at its edge. That passed our mark. The tests of the method as it's run here weren't blind: the calculation, and our rules for which values count, were refined after results on those cases had been seen, though nothing was fitted to them. Formation energies were checked only for 8 interstitial 3d metals in Si, and were 0.43 eV (16%) from measured ones on average, and mostly too low.", "formation_energies": "They are VASP's, all lowered by 0.05 eV, which is our DFT code's difference from it on single points at a charge of +2, each with its own elements. That is because VASP's PAW files here are lighter."}, "values": {"host_band_gap_in_HSE06_eV": 4.06, "stable_charges": [5, 4, 3, 2, 1, 0], "transition_levels": [{"charges": "+5/+4", "above_valence_band_eV": 0.36, "below_conduction_band_eV": 3.7}, {"charges": "+4/+3", "above_valence_band_eV": 0.53, "below_conduction_band_eV": 3.53}, {"charges": "+3/+2", "above_valence_band_eV": 1.51, "below_conduction_band_eV": 2.55}, {"charges": "+2/+1", "above_valence_band_eV": 2.43, "below_conduction_band_eV": 1.63}, {"charges": "+1/0", "rests_on": "a hydrogen-like model with r²SCAN's band mass", "above_valence_band_eV": 4.04, "below_conduction_band_eV": 0.02, "kind": "shallow donor"}], "formation_energy_with_fermi_level_at_valence_band_top_eV": {"+5": -6.96, "+4": -6.6, "+3": -6.07, "+2": -4.56, "+1": -2.13, "0": 1.91}, "formation_energy_with_fermi_level_in_mid_gap_eV": -0.5, "growth_for_these_energies": {"favours_the_defect": "most", "chemical_potentials_from_elements_at_0_K_eV": {"Cu": 0.0}, "in_equilibrium_with": ["elemental Cu"]}, "unpaired_electrons": {"+5": 0, "+4": 1, "+3": 2, "+2": 1, "+1": 0}}, "bader_charges": {"method": "Bader's partition of r²SCAN's density in our DFT code, on VASP's structures and spins, in units of e. They are usually much smaller than formal charges.", "by_the_cell's_charge": {"+5": {"guest": 1.57, "nearest_neighbours": [{"element": "O", "count": 6, "mean_charge": -1.02, "in_the_perfect_crystal": -1.12}]}, "+4": {"guest": 1.51, "nearest_neighbours": [{"element": "O", "count": 6, "mean_charge": -1.07, "in_the_perfect_crystal": -1.12}]}, "+3": {"guest": 1.47, "nearest_neighbours": [{"element": "O", "count": 6, "mean_charge": -1.13, "in_the_perfect_crystal": -1.12}]}, "+2": {"guest": 1.24, "nearest_neighbours": [{"element": "O", "count": 5, "mean_charge": -1.15, "in_the_perfect_crystal": -1.1}]}, "+1": {"guest": 0.87, "nearest_neighbours": [{"element": "O", "count": 3, "mean_charge": -1.17, "in_the_perfect_crystal": -1.09}]}}}, "second_code": {"method": "Our DFT code repeated the stable states in r²SCAN as single points on VASP's structures and spins, with its own PAW files and its own energies of the elements. It then searched each for a lower electronic state, with the spin free and the atoms held. The structures, the band edges, any change in a larger supercell and any hydrogen-like estimate are taken from the first calculation, so those aren't checked.", "levels_above_valence_band": {"(+5/+4)": {"VASP_eV": 0.36, "dft_eV": 0.33, "difference_as_percent_of_the_gap": -0.8}, "(+4/+3)": {"VASP_eV": 0.53, "dft_eV": 0.5, "difference_as_percent_of_the_gap": -0.7}, "(+3/+2)": {"VASP_eV": 1.51, "dft_eV": 1.48, "difference_as_percent_of_the_gap": -0.7}, "(+2/+1)": {"VASP_eV": 2.43, "dft_eV": 2.42, "difference_as_percent_of_the_gap": -0.3}}, "formation_energy_from_the_elements_in_mid_gap": {"VASP_eV": -0.45, "dft_eV": -0.5, "difference_as_percent": -10.8}, "search_by_charge": {"+5": "It found no state more than 0.05 eV lower.", "+4": "It found no state more than 0.05 eV lower.", "+3": "It found no state more than 0.05 eV lower.", "+2": "It found no state more than 0.05 eV lower.", "+1": "It found no state more than 0.05 eV lower."}}, "g0w0": {"method": "Our DFT code ran G₀W₀ from r²SCAN, without spin–orbit coupling, on the host's own cell, with a k-mesh of 3×3×3, and on the defect's closed shells, with the supercell's 70 sites and one k-point. A closed shell's quasiparticle gives the level with the atoms held, and our own code corrects that for the cell's size, taking its charge as a point. VASP's energy of the relaxation that follows is added where an electron leaves, and subtracted where one arrives. A level that takes several electrons at once is the mean of its steps. These levels weren't converged in the cell's size or checked against measurements, and a d or f level can depend strongly on the functional from which G₀W₀ starts.", "host's_gap_eV": 4.08, "levels": {"(+5/+4)": {"r²SCAN's_level_as_percent_of_HSE06's_gap": 9, "doubt": "Our DFT code warned of this quasiparticle, or it mixes several of r²SCAN's orbitals.", "G₀W₀'s_level_above_its_valence_band_eV": 0.07, "as_percent_of_its_gap": 2, "steps": [{"from_charge": 5, "to_charge": 4, "G₀W₀'s_level_with_the_atoms_held_eV": 0.67, "r²SCAN's_relaxation_energy_eV": 0.42, "change_in_a_larger_supercell_eV": -0.18}]}, "(+2/+1)": {"r²SCAN's_level_as_percent_of_HSE06's_gap": 60, "G₀W₀'s_level_above_its_valence_band_eV": 2.7, "as_percent_of_its_gap": 66, "steps": [{"from_charge": 1, "to_charge": 2, "G₀W₀'s_level_with_the_atoms_held_eV": 1.65, "r²SCAN's_relaxation_energy_eV": 1.08, "change_in_a_larger_supercell_eV": -0.03}]}}}}, "HSE06": {"method": {"name": "HSE06 supercell at one k-point, with the atoms relaxed from where r²SCAN left them after a search in PBEsol, and also from where the other hybrid did, and corrected for its size, with r²SCAN's changes of energy in a larger supercell of 168 atoms", "program": "Our DFT code, after the semilocal runs in VASP 6.6.1, with our own scripts for the search, the relaxations and the size correction", "known_error": "As it's run here, against 9 measured levels of interstitials (all in Si or Ge), this method was 0.13 eV off on average, or 12% of the gap (28% at worst), where guessing mid-gap is 26% off. Any that it didn't find in the gap (2) count as at its edge. That missed our pass mark, since it lacked over a fifth of the levels. It gave no value for 1 more. The tests of the method as it's run here weren't blind: the calculation, and our rules for which values count, were refined after results on those cases had been seen, though nothing was fitted to them."}, "values": {"host_band_gap_eV": 4.08, "stable_charges": [5, 4, 3, 2, 1, 0], "transition_levels": [{"charges": "+5/+4", "above_valence_band_eV": 0.14, "below_conduction_band_eV": 3.94}, {"charges": "+4/+3", "above_valence_band_eV": 0.16, "below_conduction_band_eV": 3.92}, {"charges": "+3/+2", "above_valence_band_eV": 0.98, "below_conduction_band_eV": 3.1}, {"charges": "+2/+1", "above_valence_band_eV": 2.57, "below_conduction_band_eV": 1.51}, {"charges": "+1/0", "above_valence_band_eV": 4.05, "below_conduction_band_eV": 0.04, "doubt": "One of its states may have a widely spread carrier, so it is less sure"}]}}, "DD-RSH-CAM": {"method": {"name": "DD-RSH-CAM supercell at one k-point, with the atoms relaxed from where r²SCAN left them after a search in PBEsol, and also from where the other hybrid did, and corrected for its size, with r²SCAN's changes of energy in a larger supercell of 168 atoms", "program": "Our DFT code, after the semilocal runs in VASP 6.6.1, with our own scripts for the search, the relaxations and the size correction", "known_error": "As it's run here, against 9 measured levels of interstitials (all in Si or Ge), this method was 0.23 eV off on average, or 20% of the gap (54% at worst), and mostly too high, where guessing mid-gap is 26% off. Any that it didn't find in the gap (2) count as at its edge. That missed our pass mark, since it lacked over a fifth of the levels. It gave no value for 1 more. The tests of the method as it's run here weren't blind: the calculation, and our rules for which values count, were refined after results on those cases had been seen, though nothing was fitted to them."}, "values": {"stable_charges": null, "transition_levels": null}}}, "agreement": "The functionals r²SCAN and HSE06 agree that this defect can turn positive (a donor level), and that it is stable at a charge of +5, +4, +3, +2, +1 and 0. A level counts here however deep it is, and needn't dope the crystal. The defect has no settled list of charges in DD-RSH-CAM. Of the levels that can be compared, (+3/+2) differs most: r²SCAN and HSE06 put it 37% and 24% of the way up their gaps, and differ by 13% of the gap. Levels that aren't settled in DD-RSH-CAM are left out of this comparison, and may differ more. These results aren't independent: the hybrids start from r²SCAN's structures and spins, or from each other's, and try no other charge, and r²SCAN takes HSE06's band edges. At a charge of +5 their spins differ, with a net moment of 0 μB in r²SCAN, 0 μB in HSE06 and 4 μB in DD-RSH-CAM. At a charge of +4 their spins differ, with a net moment of 1 μB in r²SCAN, 3 μB in HSE06 and 3 μB in DD-RSH-CAM.", "formation_energy_from_the_elements_in_mid_gap": {"about": "The guest comes from its element at 0 K, and any atom that it replaces returns to its own, so no compound limits their chemical potentials. The Fermi level is in the middle of HSE06's gap, and each method has its own lowest charge there. The elements have r²SCAN's structures and magnetic orders in each method, but for weak moments and moves worth under 0.05 eV, and any change that r²SCAN found in a larger supercell is added in each. Unless it's noted otherwise, the r²SCAN and rev-vdW-DF2 values are VASP's, shifted by our DFT code's difference from it on single points in r²SCAN. The HSE06 value comes from the same code and supercells as its levels, with no dispersion forces. The rev-vdW-DF2 value comes from single points in VASP on r²SCAN's structures and spins, at each charge within 0.5 eV of the lowest in r²SCAN. HSE06's and rev-vdW-DF2's formation energies haven't been checked against measurements.", "r²SCAN": {"program": "VASP, shifted towards our DFT code", "charge": 2, "energy_eV": -0.5}, "HSE06": {"program": "our DFT code", "charge": 2, "energy_eV": -0.71, "by_charge_with_fermi_level_at_valence_band_top_eV": {"+5": -6.07, "+4": -5.94, "+3": -5.78, "+2": -4.79, "+1": -2.22, "0": 1.83}}, "rev-vdW-DF2": {"program": "VASP, shifted towards our DFT code", "charge": 2, "energy_eV": -0.04}, "agreement": {"on_the_sign": "too near zero to tell", "spread_eV": 0.67, "spread_as_percent_of_the_mean_size": 161}}, "explaining_quantities": {"about": "These are for the first supercell, and the charges that came out stable, except those whose energy is only an estimate. Each functional relaxes from the last one's structure, and stops once it's predicted to gain under 8 meV more (16 in r²SCAN, after its first step), so distances may be a few hundredths of an Å off its own minimum, or still the last one's. One k-point can split bonds that should be equal, by as much as 6% for a soft centre in a narrow gap, and so a splitting of that size doesn't show a real distortion. A guest's move off its site may be false too. Orbitals are Kohn–Sham ones at the supercell's one k-point, which misses the band edges, and count from that functional's own valence-band top with no correction for the cell's charge, so they aren't transition levels. The nearest atoms needn't all be bonded.", "host_band_edges_on_r²SCAN's_structure_with_the_mean_potentials_aligned": {"r²SCAN": {"valence_band_top_eV": 0.0, "conduction_band_bottom_eV": 3.01}, "HSE06": {"valence_band_top_eV": -0.7, "conduction_band_bottom_eV": 3.36}}, "host_static_permittivity_in_r²SCAN_principal_values": [17.1, 30.3, 58.0], "r²SCAN": {"moments_and_shares": "within VASP's atomic spheres", "by_charge": {"+5": {"nearest_atoms_Å": {"O": [1.85, 1.86, 1.87, 1.89, 1.91, 1.97]}, "largest_move_of_a_host_atom_Å": 0.31, "the_cell's_moment_μB": 0, "highest_filled_orbital": {"eV": -0.11, "percent_on_the_guest": 1}, "lowest_empty_orbital": {"eV": 0.32, "percent_on_the_guest": 31}}, "+4": {"nearest_atoms_Å": {"O": [1.84, 1.85, 1.86, 1.91, 2.02, 2.11]}, "largest_move_of_a_host_atom_Å": 0.31, "the_cell's_moment_μB": 1, "moment_on_the_guest_μB": 0.4, "highest_filled_orbital": {"eV": -0.1, "percent_on_the_guest": 9}, "lowest_empty_orbital": {"eV": 0.49, "percent_on_the_guest": 36}}, "+3": {"nearest_atoms_Å": {"O": [1.91, 1.92, 1.95, 1.97, 2.03, 2.07]}, "largest_move_of_a_host_atom_Å": 0.24, "the_cell's_moment_μB": 2, "moment_on_the_guest_μB": 0.94, "highest_filled_orbital": {"eV": -0.07, "percent_on_the_guest": 18}, "lowest_empty_orbital": {"eV": 1.27, "percent_on_the_guest": 50}}, "+2": {"nearest_atoms_Å": {"O": [1.89, 1.92, 1.95, 2.09, 2.13]}, "largest_move_of_a_host_atom_Å": 0.18, "the_cell's_moment_μB": 1, "moment_on_the_guest_μB": 0.64, "highest_filled_orbital": {"eV": 0.92, "percent_on_the_guest": 62}, "lowest_empty_orbital": {"eV": 2.03, "percent_on_the_guest": 62}}, "+1": {"nearest_atoms_Å": {"O": [1.88, 1.89, 1.9, 2.65]}, "largest_move_of_a_host_atom_Å": 0.13, "the_cell's_moment_μB": 0, "highest_filled_orbital": {"eV": 1.55, "percent_on_the_guest": 75}, "lowest_empty_orbital": {"eV": 3.11, "percent_on_the_guest": 1}}}}, "HSE06": {"moments_and_shares": "Hirshfeld's and Voronoi's, in our DFT code", "by_charge": {"+5": {"nearest_atoms_Å": {"O": [1.8, 1.84, 1.85, 1.86, 2.2, 2.24]}, "largest_move_of_a_host_atom_Å": 0.38, "the_cell's_moment_μB": 0, "moment_on_the_guest_μB": 0.09, "highest_filled_orbital": {"eV": -0.12, "percent_on_the_guest": 2}, "lowest_empty_orbital": {"eV": 1.93, "percent_on_the_guest": 12}}, "+4": {"nearest_atoms_Å": {"O": [1.94, 1.94, 1.95, 1.96, 2.0, 2.02]}, "largest_move_of_a_host_atom_Å": 0.41, "the_cell's_moment_μB": 3, "moment_on_the_guest_μB": 1.08, "highest_filled_orbital": {"eV": -0.15, "percent_on_the_guest": 0}, "lowest_empty_orbital": {"eV": 1.85, "percent_on_the_guest": 2}}, "+3": {"nearest_atoms_Å": {"O": [1.92, 1.95, 1.95, 1.99, 1.99, 2.05]}, "largest_move_of_a_host_atom_Å": 0.22, "the_cell's_moment_μB": 2, "moment_on_the_guest_μB": 1.05, "highest_filled_orbital": {"eV": -0.16, "percent_on_the_guest": 1}, "lowest_empty_orbital": {"eV": 2.47, "percent_on_the_guest": 48}}, "+2": {"nearest_atoms_Å": {"O": [1.93, 1.95, 1.96, 2.1, 2.13, 2.37]}, "largest_move_of_a_host_atom_Å": 0.18, "the_cell's_moment_μB": 1, "moment_on_the_guest_μB": 0.74, "highest_filled_orbital": {"eV": 0.25, "percent_on_the_guest": 32}, "lowest_empty_orbital": {"eV": 3.84, "percent_on_the_guest": 52}}, "+1": {"nearest_atoms_Å": {"O": [1.93, 1.94, 1.96, 2.65]}, "largest_move_of_a_host_atom_Å": 0.1, "the_cell's_moment_μB": 0, "highest_filled_orbital": {"eV": 1.36, "percent_on_the_guest": 70}, "lowest_empty_orbital": {"eV": 4.26, "percent_on_the_guest": 1}}, "0": {"nearest_atoms_Å": {"O": [1.93, 1.93, 1.96, 2.65]}, "largest_move_of_a_host_atom_Å": 0.1, "the_cell's_moment_μB": 1, "moment_on_the_guest_μB": 0.01, "highest_filled_orbital": {"eV": 3.87, "percent_on_the_guest": 1}, "lowest_empty_orbital": {"eV": 4.23, "percent_on_the_guest": 0}}}}, "DD-RSH-CAM": {"moments_and_shares": "Hirshfeld's and Voronoi's, in our DFT code", "by_charge": {"+5": {"is_settled": false, "nearest_atoms_Å": {"O": [1.93, 1.95, 2.0, 2.02, 2.07, 2.31]}, "largest_move_of_a_host_atom_Å": 0.43, "the_cell's_moment_μB": 4, "moment_on_the_guest_μB": 0.94, "highest_filled_orbital": {"eV": -0.13, "percent_on_the_guest": 1}, "lowest_empty_orbital": {"eV": 3.04, "percent_on_the_guest": 6}}, "+4": {"is_settled": false, "nearest_atoms_Å": {"O": [1.92, 1.94, 1.94, 1.94, 1.97, 1.99]}, "largest_move_of_a_host_atom_Å": 0.41, "the_cell's_moment_μB": 3, "moment_on_the_guest_μB": 1.33, "highest_filled_orbital": {"eV": -0.16, "percent_on_the_guest": 0}, "lowest_empty_orbital": {"eV": 3.36, "percent_on_the_guest": 1}}, "+3": {"is_settled": false, "nearest_atoms_Å": {"O": [1.9, 1.93, 1.93, 1.96, 1.96, 2.01]}, "largest_move_of_a_host_atom_Å": 0.25, "the_cell's_moment_μB": 2, "moment_on_the_guest_μB": 1.32, "highest_filled_orbital": {"eV": -0.16, "percent_on_the_guest": 0}, "lowest_empty_orbital": {"eV": 4.31, "percent_on_the_guest": 54}}, "+2": {"is_settled": false, "nearest_atoms_Å": {"O": [1.93, 1.95, 1.96, 2.1, 2.12, 2.35]}, "largest_move_of_a_host_atom_Å": 0.18, "the_cell's_moment_μB": 1, "moment_on_the_guest_μB": 0.86, "highest_filled_orbital": {"eV": -0.1, "percent_on_the_guest": 9}, "lowest_empty_orbital": {"eV": 5.04, "percent_on_the_guest": 0}}, "+1": {"is_settled": false, "nearest_atoms_Å": {"O": [1.96, 1.97, 1.98, 2.63]}, "largest_move_of_a_host_atom_Å": 0.09, "the_cell's_moment_μB": 0, "highest_filled_orbital": {"eV": 0.98, "percent_on_the_guest": 65}, "lowest_empty_orbital": {"eV": 5.04, "percent_on_the_guest": 1}}, "0": {"is_settled": false, "nearest_atoms_Å": {"O": [1.96, 1.96, 1.98, 2.63]}, "largest_move_of_a_host_atom_Å": 0.09, "the_cell's_moment_μB": 1, "moment_on_the_guest_μB": 0.01, "highest_filled_orbital": {"eV": 4.18, "percent_on_the_guest": 1}, "lowest_empty_orbital": {"eV": 4.99, "percent_on_the_guest": 0}}}}}, "structure": {"host": {"relaxed_in": "r²SCAN", "relaxed_by": "our DFT code", "cell": {"a": 12.795, "b": 4.893, "c": 5.577, "beta": 104.55}, "sites": [["Nb", "8f", 0.1403, 0.2423, 0.2512], ["O", "4e", 0, 0.1056, 0.25], ["O", "8f", 0.1099, 0.4453, 0.9734], ["O", "8f", 0.2055, 0.07, 0.6279]], "starting_structure": "a measured one from the Crystallography Open Database"}, "defect_in_r²SCAN": {"supercell_vectors_Å": [[6.397, -7.339, 0.03], [-7.823, -2.446, 5.362], [-4.971, -7.339, -5.421]], "the_16_nearest_atoms_from_the_guest_by_charge_Å": {"+5": [["O", 0.92, -1.42, -0.76], ["O", 0.21, -0.82, 1.65], ["O", -0.69, 1.59, 0.71], ["O", -0.06, 0.65, -1.78], ["O", -1.7, -0.77, -0.41], ["O", 1.79, 0.83, 0.06], ["Nb", 1.87, 0.03, -2.16], ["Nb", 1.05, -2.7, 0.78], ["Nb", -2.04, 0.02, -2.22], ["Nb", 1.11, 2.7, 0.76], ["O", -0.76, -3.21, 0.65], ["Nb", 0.32, 0.13, 3.39], ["O", 1.31, 1.65, 2.74], ["O", 2.78, -1.58, 1.35], ["Nb", -2.52, 2.4, 0.64], ["O", -2.85, 1.6, -1.42]], "+4": [["O", 0.94, -1.4, -0.76], ["O", 0.23, -0.81, 1.65], ["O", -0.67, 1.59, 0.69], ["O", -0.04, 0.66, -1.79], ["O", -1.77, -0.84, -0.49], ["O", 1.92, 0.88, 0.03], ["Nb", 1.89, 0.05, -2.14], ["Nb", -1.99, 0.03, -2.19], ["Nb", 1.06, -2.67, 0.76], ["Nb", 1.15, 2.66, 0.71], ["O", -0.75, -3.19, 0.63], ["Nb", 0.34, 0.13, 3.37], ["O", 1.35, 1.64, 2.72], ["O", 2.81, -1.56, 1.33], ["Nb", -2.5, 2.41, 0.62], ["O", -2.83, 1.61, -1.44]], "+3": [["O", 0.28, -0.84, 1.7], ["O", -0.68, 1.66, 0.67], ["O", 1.0, -1.45, -0.82], ["O", -1.73, -0.82, -0.49], ["O", -0.03, 0.69, -1.91], ["O", 1.88, 0.86, 0.02], ["Nb", 1.88, 0.05, -2.16], ["Nb", -1.91, 0.08, -2.2], ["Nb", 1.08, -2.62, 0.69], ["Nb", 1.13, 2.65, 0.69], ["O", -0.73, -3.18, 0.63], ["Nb", 0.35, 0.12, 3.35], ["O", 1.35, 1.65, 2.71], ["O", 2.83, -1.56, 1.31], ["Nb", -2.49, 2.43, 0.62], ["O", -2.81, 1.62, -1.45]], "+2": [["O", -0.59, 1.69, 0.61], ["O", 0.4, -0.83, 1.69], ["O", 1.08, -1.38, -0.85], ["O", -1.77, -0.9, -0.65], ["O", 0.07, 0.74, -2.0], ["O", 2.18, 0.96, -0.07], ["Nb", -1.79, 0.09, -2.24], ["Nb", 1.18, -2.57, 0.63], ["Nb", 1.95, 0.1, -2.18], ["Nb", 1.26, 2.6, 0.6], ["O", -0.64, -3.15, 0.56], ["Nb", 0.45, 0.14, 3.3], ["O", 1.48, 1.65, 2.63], ["Nb", -2.4, 2.45, 0.56], ["O", -2.42, -1.42, 2.06], ["O", -2.72, 1.64, -1.51]], "+1": [["O", -1.12, -0.91, -1.2], ["O", 0.01, 1.88, 0.08], ["O", 1.08, -0.87, 1.29], ["O", 1.77, -1.37, -1.43], ["O", -1.79, -1.37, 1.54], ["O", 0.71, 0.87, -2.64], ["Nb", -1.1, 0.19, -2.73], ["O", -0.72, 0.88, 2.75], ["Nb", 1.79, -2.42, 0.08], ["O", 2.79, 0.98, -0.59], ["Nb", -1.83, -2.44, 0.05], ["Nb", 1.08, 0.2, 2.85], ["O", -2.81, 0.98, 0.69], ["O", -0.01, -3.11, 0.06], ["Nb", -1.83, 2.56, 0.07], ["Nb", 1.86, 2.6, 0.06]]}}}, "notes": {"on all the methods": ["Charges from +5 to −1 were calculated, in a supercell of 70 atoms whose images lie 9.7 Å apart. There, at one mean-value k-point, away from Γ, VASP relaxed 105 defect structures with PBEsol, and then, with r²SCAN, the best at each charge that the defect held. A relaxation stops, often at its first step in the second functional, once it is predicted to gain under 4 meV more in the first or 8 meV in the second (16 after its first step), and that gain is counted. One that runs out of steps may have up to 50 meV left. The size correction (after Kumagai and Oba) uses a static permittivity of 17 to 58 by axis. Of the structures in PBEsol, 52 began from random places, at charges of +5, +4, +3, +2 and +1, and three of these came to no usable end. Where PBEsol left other forms near the best there, the lowest few were relaxed in r²SCAN too. Last, six in PBEsol began from the best structure of a nearby charge. That stage found no clearly lower state that is counted.", "Only its likeliest places and some random ones were calculated, so a lower one may have been missed.", "A guest that takes a host atom's site, and leaves that atom between the others, can count as this defect too, but the search often misses such forms. The values aren't compared with those of the two as separate defects, which may cost less.", "Every value leaves out spin–orbit coupling, which in r²SCAN hardly changes the host's gap.", "The host was relaxed with its symmetry kept. On a coarser k-mesh that both codes took, VASP's gap with the supercell's PAW files differs from our DFT code's in HSE06 by −0.085 eV (−2.1%), and in DD-RSH-CAM by −0.088 eV (−1.8%). The conduction-band bottom is set by our DFT code's gap, so depths below it from VASP's cells would change by as much against VASP's own.", "DD-RSH-CAM's share of exact exchange comes from the electronic permittivity in r²SCAN, and wasn't made self-consistent. Fitted to the screening in the random-phase approximation on r²SCAN's bands, its inverse range is 1.41 Å⁻¹.", "The search can still miss a lower structure. In 91 settled defects of a random sample, twelve further random starting structures at each charge that they held lowered the least energy at some Fermi level by over 0.1 eV in 11, in r²SCAN's first supercell. The median of those falls was 0.4 eV (17% of the gap), and the largest 1.9 eV. Counting unstable charges too, 27 of 424 states fell by over 0.1 eV. This record's values include no such further random structures.", "To scale any error here, 0.1 eV is 2.5% of this crystal's gap in HSE06. The tests and other runs of ours that the methods' notes cite mostly used earlier builds of the programs."], "on r²SCAN": ["Aligned by the mean electrostatic potential, HSE06's valence-band top lies 0.70 eV below r²SCAN's, and its conduction-band bottom 0.35 eV above r²SCAN's, whose gap is 3.01 eV with the supercell's settings. Unless it is said below, a deep level stays put while those edges move, so its depth changes by that edge's shift.", "With r²SCAN, VASP also relaxed the states that are stable or nearly so in a larger supercell, of 168 atoms whose images lie 12.8 Å apart, and corrected them likewise. That changed their energies by +0.41 eV at +5, +0.23 eV at +4, +0.12 eV at +3, +0.01 eV at +2 and −0.02 eV at +1. The results include those changes, while the structures and the relaxation that follows a capture are the first cell's. Any other charge takes the change of the nearest one that was repeated. Counting from the valence-band top, the first cell alone gave (+5/+4) at 0.53 eV; (+4/+3) at 0.64 eV; (+3/+2) at 1.62 eV; (+2/+1) at 2.46 eV; (+1/0) shallow, about 0.017 eV from the conduction-band bottom by a hydrogen-like model. A still larger cell might move (+5/+4), (+4/+3) and (+3/+2) by up to as much again, either way.", "The level (+1/0) is shallow: no deeper state of its electron was found by a search that began in PBEsol, and a hydrogen-like model with a calculated band mass of 1.2 free-electron masses binds it by roughly 0.017 eV.", "At a charge of +1, it has 3 O at 1.89 Å. At a charge of +2, with one unpaired electron and 64% of the atoms' spin on one Cu, it has 5 O at 1.89 to 2.13 Å. At a charge of +3, with two unpaired electrons and 48% of the atoms' spin on one Cu, it has 6 O at 1.91 to 2.07 Å. At a charge of +4, with one unpaired electron and 78% of the atoms' spin on one Cu and two O, it has 6 O at 1.84 to 2.11 Å. At a charge of +5, it has 6 O at 1.85 to 1.97 Å.", "At a charge of +1 the defect can capture a hole from the valence-band top, which frees 2.43 eV. Its luminescence isn't settled, since in one parabola the forces would account for under half of the relaxation within the cell (as where a bond forms or breaks, or more rarely where one k-point sets the two states' unlike orientations apart in energy). The atoms then move, by 6.8 amu^½ Å in mass-weighted distance. Any error in HSE06's gap passes into these energies.", "Where Cu has a partly filled d or f shell, its levels are less sure, since r²SCAN misplaces such a shell. At a charge of +5 the correction for the cell's size is 1.6 eV. It takes the charge as a point, and hasn't been tested here at so high a charge, so what rests on that state is less sure than usual.", "With the Fermi level less than 2.28 eV above the valence-band top its energy is below zero, so it would form until it had pushed the Fermi level back.", "The size correction reaches 1.6 eV in the first supercell, so the energy at a charge of +5 is less sure. The level (+5/+4) lies inside r²SCAN's own valence band, and would leave the gap if it moved with that edge to HSE06's. The level (+4/+3) lies inside r²SCAN's own valence band, and would leave the gap if it moved with that edge to HSE06's. By this method, the last hole at a charge of +5 and +4 is bound hardly more deeply, if at all, than one that traps itself in the perfect crystal, which gains 0.42 eV with its self-interaction avoided. So it may belong or pass to the host, and those charges may not be stable. The charge +4 is stable by only 0.09 eV, which is within this method's error, so it may not be stable at all. In such a compound of Nb, HSE06's gap may be too wide as well as too narrow, and the levels' depths err with it. The edges' error also passes into the formation energies of charged states, and of those with a shallow or localised carrier.", "The chemical potentials rest on energies at 0 K in r²SCAN, by our DFT code, of the elements, the host and any competing phases, each relaxed within its symmetry and searched for lower magnetic states in small cells. Those phases were picked from lists of known and predicted crystals by earlier calculations and learned potentials' estimates, so one may have been missed. Unmeasured cells that seem to be only the host with a little of the guest weren't counted.", "Only the nearest neighbours are listed, so longer bonds may be left out."], "on HSE06": ["Our DFT code then relaxed the perfect cell and eight of the defect's structures in HSE06, on the same lattice. The perfect cell's atoms moved by up to 0.11 Å, which gained 1.05 eV, and the defect's structures were given the same moves beforehand. The valence-band top and the gap of 4.08 eV are HSE06's by our DFT code for the crystal's own cell, whose atoms were relaxed likewise, but on a k-mesh and with its symmetry kept. That widened the gap by 0.02 eV.", "A carrier is widely spread in the hybrid. Such an electron's level is less sure, and for interstitial 3d metals in Si has come out too shallow.", "At each structure's end our DFT code searched for a lower electronic state, with the net spin free. The atoms were held in that search, so it can miss a state that is lower only once they have moved. At a charge of +5 the state that counts is that search's, with opposed moments and no net spin, and lies 0.41 eV below the state with no net spin from which the search began, which is part of its gain on relaxing.", "At a charge of +5 the defect was also relaxed from the structure and spin that it has in DD-RSH-CAM, which gave no clearly lower state that it holds tightly. At a charge of +4 the defect was also relaxed from the structure and spin that it has in DD-RSH-CAM, which gave the state that counts, whose gain on relaxing is from there.", "With r²SCAN, VASP also relaxed the states that are stable or nearly so in a larger supercell, of 168 atoms whose images lie 12.8 Å apart, and corrected them likewise. That changed their energies by +0.41 eV at +5, +0.23 eV at +4, +0.12 eV at +3, +0.01 eV at +2 and −0.02 eV at +1. HSE06 wasn't run in that cell, and its energies at those charges are given the same changes. A still larger cell might move a level by up to as much again, either way. Any other charge takes the change of the nearest one that was repeated.", "As the Fermi level rises through the gap, the defect's charge goes from +5 to +4, then +3, then +2, then +1, then 0. (+5/+4) lies 0.14 eV above the valence-band top and 3.94 eV below the conduction-band bottom. (+4/+3) lies 0.16 eV above the valence-band top and 3.92 eV below the conduction-band bottom. (+3/+2) lies 0.98 eV above the valence-band top and 3.10 eV below the conduction-band bottom. (+2/+1) lies 2.57 eV above the valence-band top and 1.51 eV below the conduction-band bottom. (+1/0) lies 4.05 eV above the valence-band top and 0.04 eV below the conduction-band bottom. No negative state was found to be stable in the gap.", "Counting from the valence-band top, the study from r²SCAN's energies, in HSE06's gap of 4.06 eV on r²SCAN's structure, has (+5/+4) at 0.36 eV; (+4/+3) at 0.53 eV; (+3/+2) at 1.51 eV; (+2/+1) at 2.43 eV; (+1/0) shallow, about 0.017 eV from the conduction-band bottom by a hydrogen-like model.", "At a charge of +1, it has 3 O at 1.94 Å. At a charge of +2, with one unpaired electron and 74% of the atoms' spin on one Cu, it has 5 O at 1.93 to 2.13 Å. At a charge of 0, with one unpaired electron and 62% of the atoms' spin on seven Nb, it has 3 O at 1.93 to 1.96 Å. At a charge of +3, with two unpaired electrons and 52% of the atoms' spin on one Cu, it has 6 O at 1.92 to 2.05 Å. At a charge of +4, with three unpaired electrons and 67% of the atoms' spin on one Cu and one O, it has 6 O at 1.94 to 2.02 Å.", "The defect's own relaxation in HSE06 gained 0.70 eV at +5, 0.08 eV at +4, 0.10 eV at +3, 0.06 eV at +2, 0.05 eV at +1 and 0.05 eV at 0. At a charge of 0 a carrier has a wide orbital, which in so small a cell gains up to 0.15 eV too much by exchange with itself, so it may be bound that much less.", "At a charge of +1 the defect can capture a hole from the valence-band top, which frees 2.57 eV. Its luminescence isn't settled, since in one parabola the forces would account for under half of the relaxation within the cell (as where a bond forms or breaks, or more rarely where one k-point sets the two states' unlike orientations apart in energy). The atoms then move, by 6.7 amu^½ Å in mass-weighted distance. Any error in HSE06's gap passes into these energies.", "Where Cu has a partly filled d or f shell, its levels are less sure, since its starting structures and spins come from semilocal functionals, and a hybrid too can misplace such a shell. That near the valence-band top, and at so high a charge, (+5/+4) and (+4/+3) may not lie in the gap at all, given the error of the correction for the cell's size. At a charge of +5 the correction for the cell's size is 0.6 eV. It takes the charge as a point, and hasn't been tested here at so high a charge, so what rests on that state is less sure than usual.", "The charge +4 is stable by only 0.01 eV, which is within this method's error, so it may not be stable at all. In the study in r²SCAN, the last hole at a charge of +5 and +4 is bound hardly more deeply, if at all, than one that traps itself in the perfect crystal, which gains 0.42 eV with its self-interaction avoided. So it may belong or pass to the host, and those charges may not be stable. In such a compound of Nb, HSE06's gap may be too wide as well as too narrow, and the levels' depths err with it.", "The search can miss holes that are trapped on separate anions, and the hybrid was given a further start for them only where its notes say so, on one choice of atoms. So a state with several holes may lie lower than any here, by some tenths of an eV or more, which would move or add levels on the valence band's side.", "Only the nearest neighbours are listed, so longer bonds may be left out."], "on DD-RSH-CAM": ["Our DFT code then relaxed the perfect cell and eight of the defect's structures in DD-RSH-CAM, on the same lattice. The perfect cell's atoms moved by up to 0.15 Å, which gained 1.88 eV, and the defect's structures were given the same moves beforehand. The valence-band top and the gap of 4.82 eV are DD-RSH-CAM's by our DFT code for the crystal's own cell, whose atoms were relaxed likewise, but on a k-mesh and with its symmetry kept. That hardly changed the gap. DD-RSH-CAM's share of exact exchange falls from 100% at short range to 18% at long range, which is the inverse of the crystal's electronic permittivity, and is half way between at 0.3 Å. Where a band edge is made of d levels whose shell isn't full, DD-RSH-CAM's gap can be far too wide: by 1 to 3 eV in the monoxides from MnO to NiO (Liu et al., 2020, J. Phys.: Condens. Matter 32, 015502). In our tests it is 0.7 eV too wide in TiO₂, whose shell is empty, and in LiCoO₂, whose cobalt has no moment, it is 6.5 eV where HSE06 gives 4.2.", "At each structure's end our DFT code searched for a lower electronic state, with the net spin free. The atoms were held in that search, so it can miss a state that is lower only once they have moved. At a charge of +5 the state that counts is that search's, with four unpaired electrons, and lies 0.09 eV below the state with no net spin from which the search began, which is part of its gain on relaxing. At a charge of +4 the state that counts is that search's, with three unpaired electrons, and lies 0.13 eV below the state with one unpaired electron from which the search began, which is part of its gain on relaxing.", "At a charge of +5 the defect was also relaxed from the structure and spin that it has in HSE06, which gave the state that counts, whose gain on relaxing is from there. At a charge of +4 the defect was also relaxed from the structure and spin that it has in HSE06, which gave no clearly lower state that it holds tightly.", "With r²SCAN, VASP also relaxed the states that are stable or nearly so in a larger supercell, of 168 atoms whose images lie 12.8 Å apart, and corrected them likewise. That changed their energies by +0.41 eV at +5, +0.23 eV at +4, +0.12 eV at +3, +0.01 eV at +2 and −0.02 eV at +1. DD-RSH-CAM wasn't run in that cell, and its energies at those charges are given the same changes. A still larger cell might move a level by up to as much again, either way. Any other charge takes the change of the nearest one that was repeated.", "Its levels in DD-RSH-CAM aren't settled, since at a charge of 0 a carrier has a wide orbital, which in so small a cell gains up to 0.3 eV too much by exchange with itself.", "Counting from the valence-band top, the study from r²SCAN's energies, in HSE06's gap of 4.1 eV, has (+5/+4) at 0.36 eV; (+4/+3) at 0.53 eV; (+3/+2) at 1.51 eV; (+2/+1) at 2.43 eV; (+1/0) shallow, about 0.017 eV from the conduction-band bottom by a hydrogen-like model. That puts (+5/+4) 3.70 eV, (+4/+3) 3.53 eV, (+3/+2) 2.56 eV and (+2/+1) 1.63 eV below HSE06's conduction-band bottom.", "These further numbers aren't settled. By DD-RSH-CAM's own states, at +5, +4, +3, +2, +1 and 0, (+5/+4) lies 0.92 eV above the valence-band top, (+4/+3) lies 0.92 eV above the valence-band top, (+3/+2) lies 1.20 eV above the valence-band top, (+2/+1) lies 0.71 eV below the conduction-band bottom and (+1/0) lies 0.22 eV below the conduction-band bottom. The energy of so spread an electron depends on the cell. At its one k-point, the perfect crystal's lowest empty level lies 0.21 eV above the conduction-band bottom, and the electron gains up to 0.34 eV by exchange with itself."]}, "run_times": ["HSE06 single point, with a search for lower states, in our DFT code, 2 runs (70 to 71 atoms): 276 to 636 s each on 8 vCPUs (AMD EPYC).", "HSE06 relaxation, with a search for lower states, in our DFT code, 10 runs (70 to 71 atoms): 216 to 6,607 s each on 8 vCPUs (AMD EPYC, Intel Xeon).", "HSE06 band edges of the host in our DFT code (14 atoms): 23 s on 16 vCPUs (AMD EPYC).", "HSE06 relaxation of the host's own cell in our DFT code (14 atoms): 71 s on 8 vCPUs (AMD EPYC).", "HSE06 band edges of the host in our DFT code (14 atoms): 105 s on 8 vCPUs (Intel Xeon).", "DD-RSH-CAM single point, with a search for lower states, in our DFT code (70 atoms): 458 s on 8 vCPUs (AMD EPYC).", "DD-RSH-CAM relaxation, with a search for lower states, in our DFT code, 9 runs (70 to 71 atoms): 336 to 9,242 s each on 8 vCPUs (AMD EPYC, Intel Xeon).", "DD-RSH-CAM band edges of the host in our DFT code (14 atoms): 26 s on 16 vCPUs (AMD EPYC).", "DD-RSH-CAM relaxation of the host's own cell in our DFT code (14 atoms): 243 s on 8 vCPUs (Intel Xeon).", "DD-RSH-CAM band edges of the host in our DFT code (14 atoms): 176 s on 8 vCPUs (Intel Xeon).", "HSE06 single point of a reference in our DFT code (1 atoms): 38 s on 8 vCPUs (AMD EPYC).", "r²SCAN single point, with a search for lower states, in our DFT code, 6 runs (70 to 71 atoms): 58 to 184 s each on 8 vCPUs (AMD EPYC, Intel Xeon).", "r²SCAN single point of a reference in our DFT code (1 atoms): 4 s on 8 vCPUs (AMD EPYC).", "G₀W₀ of the host in our DFT code (14 atoms): 17 s on 16 vCPUs (AMD EPYC).", "G₀W₀ of a doped supercell in our DFT code, 2 runs (71 atoms): 78 to 80 s each on 16 vCPUs (AMD EPYC)."]}